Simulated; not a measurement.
{"formula": "Cu3VS4", "space_group": "P-43m", "property": "relaxed structure and ground state", "method": {"name": "BLYP", "program": "dft", "in_general": "The crystal is relaxed with density functional theory in a plane-wave PAW code, using BLYP, a GGA functional, with spin. DFT starts from a learned potential's guess (PET-MAD or PET-OMat) where that lies near the starting structure, and from the starting structure too where the guess goes far. A few collinear magnetic orders are tried wherever a moment survives, and the relaxation keeps the starting symmetry unless such an order lowers it. All this is at 0 K, for perfectly ordered crystals, without zero-point energy, spin–orbit coupling, a Hubbard U or long-range dispersion forces."}, "structure": {"cell": {"a": 5.576}, "sites": [["Cu", "3c", 0, 0.5, 0.5], ["V", "1b", 0.5, 0.5, 0.5], ["S", "4e", 0.2687, 0.2687, 0.2687]], "relaxed_in": "BLYP", "starting_structure": "a measured one from the Crystallography Open Database", "before_relaxation": {"space_group": "P-43m", "cell": {"a": 5.391}, "sites": [["Cu", "3c", 0, 0.5, 0.5], ["V", "1b", 0.5, 0.5, 0.5], ["S", "4e", 0.2628, 0.2628, 0.2628]]}}, "values": {"volume_Å3_per_atom": 21.67, "density_g_per_cm3": 3.54, "formation_energy_eV_per_atom": -0.671, "band_gap_eV": 0.95, "least_direct_gap_eV": 1.2, "magnetic_order": "none"}, "measured": ["Measured at an unlisted temperature: a = 5.391 Å (Trojer, American Mineralogist 51, 890, 1966; COD 9000142). The relaxed volume is 10.7% larger. In the measured cell, the relaxed fractional coordinates put every atom within 0.06 Å of its measured place."], "notes_on_the_results": {"notes": ["Relaxed Cu₃VS₄: space group P-43m, 8 atoms in the primitive cell, 21.67 Å³ per atom, 3.54 g/cm³", "Neighbours: Cu has 4 S at 2.36 Å and 2 V at 2.79 Å [CuS₄ tetrahedron, angles 101 to 114°]. V has 4 S at 2.23 Å and 6 Cu at 2.79 Å [VS₄ tetrahedron]. S has 1 V at 2.23 Å and 3 Cu at 2.36 Å. The shortest Cu–Cu distance is 3.94 Å.", "Formation energy: −0.671 eV per atom, from fcc Cu (space group Fm-3m), bcc V (space group Im-3m) and orthorhombic S₈ (space group Fddd).", "Magnetism: no moments survive from a start with parallel spins.", "Band gap (BLYP): 0.95 eV, indirect, from R to X. The least direct gap is 1.20 eV, at M."]}, "run_times": {"this_calculation": ["BLYP single point, 2 runs (8 atoms): 3 s (256 k-points) and 5 s (54 k-points, spin-polarised) on 4 vCPUs (AMD EPYC).", "BLYP relaxation, 2 runs (8 atoms): 4 s (108 k-points, 2 steps) and 9 s (54 k-points, 6 steps) on 4 vCPUs (AMD EPYC).", "BLYP single point with band energies, 2 runs (8 atoms, 128 k-points): 4 s (bands at 20 k-points) and 7 s (bands at 48 k-points) on 4 vCPUs (AMD EPYC).", "Together these used 2.1 vCPU-minutes."]}}